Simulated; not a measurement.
{"fragment": "chd", "formula": "C6H8", "covered_by": "C6H6*, 3 in the cell, or 1.9 a nm²", "abbreviations": {"chd": "1,3-cyclohexadiene, C6H8", "C6H6": "benzene, C6H6"}, "face": "Ru(0001)", "about": "Part of a network of reactions for the thermal atomic layer deposition of Ru on itself. The slab was cut from the crystal at rev-vdW-DF2's lattice (a = 2.711, c = 4.276 Å), and is 6.4 Å thick, with its lowest 50% of atoms held. In rev-vdW-DF2's tests of this slab with Cl, CO and an adatom, a finer k-mesh than the energies' moved an energy of adsorption by up to 0.01 eV (0.5%), a wider cell (where the site was the same) by 0.01 eV (0.6%), and more held layers by 0.07 eV (3.3%), where the percentages are of those energies' mean size.", "method": "Plane-wave PAW DFT in our DFT code. rev-vdW-DF2 made the structures and vibrations, from starts that learned potentials proposed, and r²SCAN+rVV10, optB88-vdW and RPBE are single points on those structures. optB88-vdW is close kin to rev-vdW-DF2, so their agreement shows little. RPBE has no dispersion, so it binds large fragments too weakly, to the slab and to each other. A star marks what is adsorbed. Energies are electronic, with no zero-point energy unless they say so. PET-MAD ran with D3 dispersion. The slab is Ru100, with its lowest 50 atoms held, in a cell of 1.59 nm² by 22.5 Å, with a dipole correction. Its k-mesh is 2×2 shifted for structures and 3×3 shifted for energies, which are extrapolated from a Gaussian smearing of 0.2 eV. Each energy had a search for lower electronic states. rev-vdW-DF2's also tested for a magnet, and the other methods have spin only where it found one. In a bond or a structure the slab's atoms are marked (s) and the layer's (l), and z is from the slab's highest atom under the layer alone. Atoms count as bonded within 1.22 times the sum of their covalent radii plus 0.1 Å, and hollows of different stacking aren't told apart. Wavenumbers are with the slab held still, so by the reduced mass the stretch of a bond to one of its atoms is too low, by up to about half where that atom is much the lighter. The layer is held still too, so the stretch of a heavy atom's bond to one of its light atoms can be several times too low. The layer's copies are spectators, and whatever the equation names is added to them. Every structure has that same count, which stay whole on the slab but are arranged anew, and its energy is taken against the layer alone, as its own search arranged it, which needn't be the lowest way. What is added can squeeze the spectators into the rest of a small cell, which can cost more than on a wide face at this coverage. Only a metal atom that is added, bare or in a complex, may bond to spectators, and not if one of its ligands is their like. Any other bond to one counts as another species, and so as another step. Whether such a layer would form, or last at a process's temperature, isn't tested here.", "the_layer_alone_in_rev-vdW-DF2": {"copies_by_their_bonds": {"C to 1 Ru (×6)": 3}}, "known_errors": ["Against 9 binding energies of H, O and small molecules on Ru, Rh and Ir, derived from measurements, the mean absolute error was 0.33 eV (29% of the mean size) in rev-vdW-DF2, 0.49 (43%) in r²SCAN+rVV10, 0.33 (29%) in optB88-vdW and 0.29 (25%) in RPBE. In rev-vdW-DF2, all of them were too strong. RPBE's error is mostly that of NH₃ and two alkanes, which it binds too weakly or not at all. In rev-vdW-DF2, 7 differences between them of over 0.2 eV (0.61 on average) were 25% off, and 100% had the right sign. So rev-vdW-DF2 missed our pass mark (0.2 eV and 25%, with differences under 50% off and 85% right in sign). Trends between faces are barely tested. No measured case had a halogen, a precursor or a large ligand, or was on Mo or a compound.", "That check is of clean faces. Among spectators only two values were checked, water's binding among O on Ru and CO's barrier to burning among O on Rh (with 0.44 of a layer, against the measured 0.5), and the mean absolute error was 0.18 eV (20% of the mean size) in rev-vdW-DF2, 0.33 (37%) in r²SCAN+rVV10, 0.18 (21%) in optB88-vdW and 0.27 (30%) in RPBE. These are too few for a pass.", "A lower arrangement may exist. A fragment that is no step's reactant has seldom had such a start.", "Of 161 random states and tops on covered faces, a search twice as long from another seed found one lower by over 0.1 eV for 29 (18%), by 1.12 eV at most, and only a higher one for 25. It found one for 1 of the 2 that had none.", "In 14 random cases with no spin in the narrower cells, VASP's r²SCAN+rVV10 gave the saddles' heights over their two ends within 0.008 eV of this program's on average (1.0% of their mean size), and 0.04 eV at worst."], "search": "The learned potential PET-MAD relaxed 56 starts, and then 32 changes to the lowest. Some were set aside, as a spectator rose out of contact with the slab (16 starts); it broke up (6 starts). Another learned potential relaxed the lowest again. DFT relaxed 4 of the proposed structures.", "reaction": "chd(g) → chd*", "its_energy_eV": {"covered": {"rev-vdW-DF2": -1.8, "r²SCAN+rVV10": -2.04, "optB88-vdW": -1.66, "RPBE": 0.51, "range": "2.55 eV, 170% of their mean size (0.38 eV without RPBE)", "signs": "differ, but only by RPBE's"}, "clean": {"rev-vdW-DF2": -2.48, "r²SCAN+rVV10": -2.89, "optB88-vdW": -2.29, "RPBE": -0.72}}, "rise_from_the_clean_face_eV": {"rev-vdW-DF2": 0.68, "r²SCAN+rVV10": 0.85, "optB88-vdW": 0.62, "RPBE": 1.23, "range": "0.61 eV, 72% of their mean size (0.23 eV without RPBE)", "signs": "agree"}, "in_rev-vdW-DF2": {"bonded": "C to 1 Ru (×4)", "bonded_on_the_clean_face": "C to 1 Ru (×3); C to 2 Ru; H to 1 Ru", "bonds_to_the_slab_Å": {"C1–Ru(s)": [2.34], "C3–Ru(s)": [2.17], "C5–Ru(s)": [2.19], "C13–Ru(s)": [2.2]}, "own_bonds_Å": {"C1–C3": 1.45, "C3–C5": 1.5, "C5–C7": 1.53, "C7–C10": 1.53, "C1–C13": 1.43, "C10–C13": 1.52}, "bader_charge_e": -0.53, "bader_charges_e": {"C1": -0.12, "C3": -0.12, "C5": -0.14, "C7": 0.05, "C10": 0.04, "C13": -0.12}, "work_function_eV": {"the_layer_alone": 3.77, "with_it": 3.69}, "wavenumbers_cm-1": "99 110 148 205 232 294 373 415 502 518 561 707 755 780 813 836 875 897 903 974 1000 1051 1058 1113 1123 1173 1222 1272 1289 1314 1345 1375 1405 1413 2548 2845 2899 2917 2935 2944 2961 3006", "to_the_nearest_spectators_Å": ["H4–H(l) 2.10", "H6–H(l) 2.16", "H12–H(l) 2.17"], "structure_Å": "C1 0.00 0.00 2.02; H2 -1.00 0.41 2.22; C3 0.14 -1.45 1.99; H4 -0.61 -1.99 2.58; C5 1.56 -1.93 2.01; H6 1.60 -2.99 2.29; C7 2.43 -1.13 2.99; H8 3.46 -1.53 3.01; H9 2.01 -1.27 4.01; C10 2.44 0.37 2.69; H11 2.72 0.94 3.59; H12 3.29 0.60 1.97; C13 1.12 0.88 2.15; H14 0.88 1.91 2.42; Ru(s) 0.89 0.67 -0.04; Ru(s) -0.43 -1.69 -0.09; Ru(s) 2.25 -1.76 -0.06; H(l) -2.48 -2.92 2.42; H(l) 1.53 -5.14 2.41; H(l) 5.20 -0.29 2.47"}, "notes": ["Some of the clean face's values are from a cell of another width."], "run_times": ["a search for a fragment's layers with the learned potential PET-MAD (160 atoms): 1,648 s on 16 vCPUs (AMD EPYC).", "anneals by molecular dynamics, and relaxations with a learned potential, and not DFT (136 atoms): 129 s on one shared H100.", "relaxations with a learned potential, and not DFT, 2 runs (136 to 150 atoms): 2 s each on one shared H100.", "rev-vdW-DF2 relaxation of a slab in our DFT code, 8 runs (136 to 150 atoms): 193 to 476 s each on 16 vCPUs (AMD EPYC, Intel Xeon).", "rev-vdW-DF2 single point on a slab in our DFT code, with a search for lower electronic states, 4 runs (136 to 150 atoms): 74 to 1,884 s each on 16 vCPUs (AMD EPYC, Intel Xeon).", "a search for a fragment's poses with the learned potential PET-MAD (114 atoms): 1,292 s on 16 vCPUs (Intel Xeon).", "a search for a fragment's poses among spectators with the learned potential PET-MAD (150 atoms): 702 s on 16 vCPUs (Intel Xeon).", "r²SCAN+rVV10 single point on a slab in our DFT code, with a search for lower electronic states, 2 runs (136 to 150 atoms): 358 to 454 s each on 16 vCPUs (AMD EPYC, Intel Xeon).", "optB88-vdW single point on a slab in our DFT code, with a search for lower electronic states, 2 runs (136 to 150 atoms): 104 to 224 s each on 16 vCPUs (AMD EPYC, Intel Xeon).", "RPBE single point on a slab in our DFT code, with a search for lower electronic states, 2 runs (136 to 150 atoms): 112 to 149 s each on 16 vCPUs (AMD EPYC).", "rev-vdW-DF2 force constants of an adsorbate by finite differences in our DFT code, 3 runs (150 atoms): 1,015 to 1,350 s each on 16 vCPUs (AMD EPYC)."]}